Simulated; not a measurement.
{"formula": "Cu2PS5", "space_group": "P1", "property": "orbital make-up of the electronic states", "method": {"name": "r²SCAN+rVV10, with Löwdin's projections of the states", "program": "our DFT code", "known_error": "In our tests on 61 crystals, our DFT code and VASP agreed within 0.05 eV on a centre and 1 point on a share nine times in ten, but another choice of orbitals often changes a share by 10 to 60% of itself, and typically moves a centre by 0.1 eV, or by 0.3 for an early metal's d and 0.7 for a metal's p."}, "notes": ["Our DFT code projects the states on free atoms' orbitals, made orthogonal by Löwdin's method, and our own script averages over energy, so counts and shares are approximate.", "A shell's centre is the mean energy of the middle 80% of its filled states, over all its element's atoms, and its marks are the means around their 10% and 90% points. Its count includes its share of the bonds, so a formally empty shell has one too.", "Energies are from the valence-band top, and states are counted down to −12 eV, or −17 for P 3p and S 3p. A shell may have gaps between its marks, so its centre is a mean and needn't be a level. Weight in a distant band can pull a mark far out, and the centre too.", "The shares of the highest filled and the lowest empty state are means over any states that are degenerate with them. Those within 0.3 eV can differ, since a flatter band nearby can outweigh that state.", "The rest of the states lies in shells that aren't named, such as most elements' outer s, or in no orbital, as between the atoms. Most metals' empty p shells aren't projected on, so their neighbours' counts and shares take in part of that weight.", "The remaining notes are on the crystal's structure and ground state.", "r²SCAN+rVV10 can choose the wrong magnetic order, or give one to a crystal that really has none."], "caution": "The crystal's structure or ground state is in some doubt; see the notes after the results.", "values": {"filled_shells": {"Cu 3d": {"electrons_per_atom": 9.6, "centre_eV": -2.24, "lower_mark_eV": -3.9, "upper_mark_eV": -0.9}, "P 3p": {"electrons_per_atom": 2.8, "centre_eV": null, "lower_mark_eV": null, "upper_mark_eV": -3.4}, "S 3p": {"electrons_per_atom": 4.5, "centre_eV": -3.64, "lower_mark_eV": -7.0, "upper_mark_eV": -0.7}}, "shares_within_0.3_eV_of_the_valence_band_top_percent": {"S 3p": 61, "Cu 3d": 33, "P 3p": 1, "the rest": 4}, "shares_within_0.3_eV_of_the_conduction_band_bottom_percent": {"S 3p": 57, "Cu 3d": 37, "P 3p": 1, "the rest": 5}, "shares_of_the_highest_filled_state_percent": {"S 3p": 66, "Cu 3d": 29, "P 3p": 1, "the rest": 4}, "shares_of_the_lowest_empty_state_percent": {"S 3p": 53, "Cu 3d": 39, "P 3p": 2, "the rest": 6}}, "structure": {"cell": {"a": 4.888, "b": 5.995, "c": 6.19, "alpha": 97.47, "beta": 105.74, "gamma": 108.43}, "sites": [["Cu", "1a", 0, 0, 0], ["Cu", "1a", 0.1512, 0.6186, 0.3751], ["P", "1a", 0.16, 0.5348, 0.8255], ["S", "1a", 0.2249, 0.3359, 0.575], ["S", "1a", 0.398, 0.9554, 0.2748], ["S", "1a", 0.589, 0.7639, 0.0978], ["S", "1a", 0.9129, 0.3469, 0.0097], ["S", "1a", 0.9875, 0.7664, 0.6772]], "relaxed_in": "r²SCAN+rVV10", "starting_structure": "a calculated one from the Alexandria database"}, "ground_state": {"method": "r²SCAN+rVV10", "program": "our DFT code", "energy_above_hull_meV_per_atom": 88, "magnetic_order": "antiferromagnetic"}, "notes_on_the_results": {"notes": ["Part of P 3p lies far down, among the s bands, which pull its lower mark down to −14.2 eV, and can pull its centre too, which comes out at −8.20 eV, so neither is given as a value.", "The remaining notes are on the crystal's structure and ground state.", "The crystal's relaxation moved far from the starting structure.", "The crystal's strongest bonds, judged by their lengths, formed layers before its relaxation, and now form a three-dimensional network.", "In r²SCAN+rVV10, a gap as narrow as this crystal's is often half the real one, or less."]}, "run_times": {"this_property": ["Our DFT code, r²SCAN+rVV10 single point with density of states (16 atoms, 100 k-points, 700-point k-mesh for the density of states, spin-polarised): 4.1 min on 16 vCPUs (AMD EPYC)."]}}